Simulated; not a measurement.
{"formula": "ZrPt2Ag", "space_group": "P4/mmm", "property": "relaxed structure and formation energy", "method": {"name": "r²SCAN", "program": "our DFT code", "known_error": "On alloys and other crystals with few anions or none in our tests, it missed measured formation enthalpies by 0.05 eV per atom and volumes by 1.5% on average. Its competing phases and elements may have used any of our builds. Put on one zero, their energies agreed within 0.13 meV per atom in nine of ten, but about one magnetic run in fifty ended in another state."}, "notes": ["A learned potential took the relaxation's first steps, and DFT finished it. No distortion of lower symmetry was looked for, except any that an order of spins or orbitals brings, so the crystal may be unstable against one.", "The values with spin–orbit coupling rest on a further run, with no atom moved. All the others leave it out. In our tests on six compounds, our DFT code and VASP differed by 0.01 eV per atom on average in the coupling's effect on the formation energy.", "The hull is built from a list of measured and predicted phases of these elements, in the same method. Most of those were relaxed by a learned potential and then loosely by DFT, which in a few left the potential's cell as it was.", "In our tests the cohesive energies of 22 transition metals missed by 0.4 eV per atom on average, and a compound carries its elements' errors in proportion.", "The states at the Fermi level are averaged over about 0.1 eV.", "The formation energy is relative to ω-Zr (lower in r²SCAN than its usual form), fcc Pt and fcc Ag.", "Our list of phases has no other structure of this formula, so none was compared."], "structure": {"cell": {"a": 3.466, "c": 5.733}, "sites": [["Zr", "1a", 0, 0, 0], ["Pt", "2h", 0.5, 0.5, 0.2511], ["Ag", "1b", 0, 0, 0.5]], "relaxed_in": "r²SCAN", "before_relaxation": {"source": "a calculated one from the Alexandria database", "space_group": "P4/mmm", "cell": {"a": 3.494, "c": 5.769}, "sites": [["Zr", "1a", 0, 0, 0], ["Pt", "2h", 0.5, 0.5, 0.2495], ["Ag", "1b", 0, 0, 0.5]]}}, "values": {"formation_energy_eV_per_atom": -0.791, "energy_above_hull_meV_per_atom": 75, "cohesive_energy_eV_per_atom": 5.77, "band_gap_eV": 0.0, "states_at_fermi_level_per_eV_per_atom": 0.27, "unenhanced_sommerfeld_coefficient_mJ_per_K2_per_mol_of_atoms": 0.63, "density_g_per_cm3": 14.2, "volume_Å3_per_atom": 17.22, "magnetic_order": "none", "formation_energy_with_spin_orbit_eV_per_atom": -0.761, "band_gap_with_spin_orbit_eV": 0.0, "states_at_fermi_level_with_spin_orbit_per_eV_per_atom": 0.27, "dimensions_of_bonding": 3, "is_polar": false, "nearest_neighbours_Å": {"Pt–Ag": 2.84, "Zr–Pt": 2.84}, "neighbours": {"Zr": "8 Pt at 2.84 Å, 2 Ag at 2.87 Å and 4 Zr at 3.47 Å", "Pt": "4 Ag at 2.84 Å, 4 Zr at 2.84 Å and 2 Pt at 2.85 and 2.88 Å", "Ag": "8 Pt at 2.84 Å and 2 Zr at 2.87 Å"}, "shortest_distances_of_other_pairs_Å": {"Ag–Ag": 3.47}, "lowest_mixture_of_other_formulas": [{"formula": "Zr7Pt10", "space_group": "Cmce", "share_of_atoms": 0.386, "formation_energy_eV_per_atom": -1.187, "structure_is_from": "the Materials Project"}, {"formula": "ZrPt3", "space_group": "P6_3/mmc", "share_of_atoms": 0.364, "formation_energy_eV_per_atom": -1.119, "structure_is_from": "the Materials Project"}, {"formula": "Ag", "share_of_atoms": 0.25}], "energy_above_that_mixture_meV_per_atom": 75}, "notes_on_the_results": {"notes": ["No lower state came from starting with parallel spins."]}, "run_times": {"relaxation_and_ground_state": ["The learned potential PET-MAD, first guess at the structure, which DFT may not use (4 atoms): 17 s on 4 vCPUs (AMD EPYC).", "Our DFT code, r²SCAN single point, 4 runs (4 atoms): from 7 s (432 k-points, light settings) to 11 s (432 k-points, spin-polarised, light settings) on 4 vCPUs (Intel Xeon), summing to 37 s.", "Our DFT code, r²SCAN relaxation (4 atoms, 512 k-points, 6 steps): 14 s on 4 vCPUs (Intel Xeon).", "Our DFT code, r²SCAN relaxation (4 atoms, 3,072 k-points, 5 steps): 12 s on 16 vCPUs (Intel Xeon).", "Our DFT code, r²SCAN single point with band energies (4 atoms, 640 k-points, bands at 288 k-points): 11 s on 4 vCPUs (Intel Xeon).", "Our DFT code, r²SCAN single point with density of states (4 atoms, 2,000 k-points): 16 s on 4 vCPUs (Intel Xeon).", "Our DFT code, r²SCAN+SOC single point with density of states (4 atoms, 2,000 k-points): 16 s on 16 vCPUs (Intel Xeon).", "Together these used 14 vCPU-minutes."]}}